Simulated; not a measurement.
{"formula": "SrZnGaAl2", "space_group": "Imm2", "property": "Bader charges", "method": {"name": "r²SCAN, with Bader's analysis of the density", "program": "our DFT code", "known_error": "In our tests on over 100 crystals, our DFT code's and VASP's mean charges of an element differed by 0.01 e in the median, and by about 0.3 e at most, in perchlorates, where our DFT code's match a calculation with all the electrons."}, "notes": ["Sites are numbered by element in the order of the structure's list, and are given only where an element's atoms differ by 0.05 e or more.", "A Bader charge is not an oxidation state: in a salt it's usually smaller, and in an alloy it also counts how the atoms share the space.", "Our own script averages the atoms' charges, and gives any maximum of the density on a bond between two like atoms of a non-metal or metalloid to those atoms.", "Electrons between the atoms, as in an electride, count as an atom's unless the density has a maximum there."], "structure": {"cell": {"a": 4.287, "b": 4.337, "c": 11.235}, "sites": [["Sr", "2a", 0, 0, 0], ["Zn", "2b", 0, 0.5, 0.2533], ["Ga", "2a", 0, 0, 0.3883], ["Al", "2a", 0, 0, 0.6181], ["Al", "2b", 0, 0.5, 0.7552]], "relaxed_in": "r²SCAN", "starting_structure": "a calculated one from the Alexandria database"}, "values": {"mean_charges_e": {"Sr": 1.33, "Zn": -0.49, "Ga": -1.52, "Al": 0.34}, "charges_of_unlike_sites_e": {"Al1": 0.15, "Al2": 0.53}, "mean_basin_volumes_Å3": {"Sr": 19.1, "Zn": 20.8, "Ga": 28.3, "Al": 18.1}}, "ground_state": {"method": "r²SCAN", "program": "our DFT code", "energy_above_hull_meV_per_atom": 48, "magnetic_order": "none"}, "notes_on_the_results": {"notes": ["The remaining notes are on the crystal's structure and ground state.", "The crystal lies 48 meV per atom above another structure of this formula, one from OQMD in space group I4mm."]}, "run_times": {"this_property": ["Our DFT code, r²SCAN single point with Bader charges (5 atoms, 864 k-points): 19 s on 4 vCPUs (AMD EPYC)."]}}